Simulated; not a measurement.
{"formula": "Ba2SiO4", "space_group": "Pnma", "property": "band gap under pressure", "method": {"name": "r²SCAN, from cells of slightly less and more volume with the shape and atoms relaxed, at 0 K", "program": "dft", "known_error": "In our tests of r²SCAN on nine mostly stiff crystals without moments, the gap's dE/d ln V was on average 1.0 eV from the measured one and its dE/dP 7 meV per GPa, though a soft crystal's error per GPa can be many times that."}, "notes": ["The remaining notes are on the crystal's structure and ground state.", "The gap in r²SCAN is typically 20 to 30% too narrow, by our tests."], "values": {"gap_slope_with_pressure_meV_per_GPa": 39.9, "gap_slope_with_log_volume_eV": -3.16, "least_direct_gap_slope_with_log_volume_eV": -3.2, "hydrostatic_bulk_modulus_GPa": 79.1}, "structure": {"cell": {"a": 7.521, "b": 5.802, "c": 10.257}, "sites": [["Ba", "4c", 0.0086, 0.25, 0.1943], ["Ba", "4c", 0.3389, 0.25, 0.9155], ["Si", "4c", 0.272, 0.25, 0.5794], ["O", "4c", 0.194, 0.25, 0.4291], ["O", "4c", 0.4886, 0.25, 0.584], ["O", "8d", 0.1929, 0.0189, 0.6499]], "relaxed_in": "r²SCAN", "starting_structure": "a calculated one from the Materials Project"}, "ground_state": {"method": "r²SCAN", "program": "dft", "energy_above_hull_meV_per_atom": 0, "band_gap_eV": 5.4, "magnetic_order": "none"}, "notes_on_the_results": {"notes": ["With 2% less and more volume (steps of 0.02 in ln V), and the shape and atoms relaxed, the pressure changes by +1.67 and −1.50 GPa, which is a bulk modulus of 79.1 GPa. Each 1% of volume changes a by 0.22%, b by 0.36% and c by 0.42%.", "The r²SCAN gap changes by +64 meV when squeezed and by −63 meV when stretched, so dE/d ln V is −3.16 eV and dE/dP is 39.9 meV per GPa.", "The least direct gap changes by +65 meV when squeezed and by −63 meV when stretched, so its dE/d ln V is −3.20 eV and its dE/dP is 40.4 meV per GPa."]}, "run_times": {"this_property": ["r²SCAN relaxation in a fixed cell, 6 runs (28 atoms, 90 k-points): from 29 s (4 steps) to 2.1 min (7 steps) on 16 vCPUs (AMD EPYC), summing to 6.5 min.", "r²SCAN single point with band energies, 3 runs (28 atoms, 24 k-points): from 9 s (bands at 53 k-points) to 48 s (bands at 52 k-points) on 16 vCPUs, summing to 68 s.", "Together these used 2.0 vCPU-hours."]}}